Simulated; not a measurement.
{"subject": "Diffusion of one Pb adatom on monolayer 1T-PtS₂", "series": ["Adatoms on monolayer 1T-PtS₂, in which the adatom changes", "Pb adatoms on free-standing monolayers, in which the monolayer changes"], "substrate": "The cell has Pt₁₆S₃₂ and one adatom, in 14.09 × 14.09 Å at 60°, and is 18.0 Å high. The sheet is free-standing, with no atom held, and its unstrained r²SCAN+rVV10 lattice constant is 3.523 Å. The clean slab was relaxed in each semilocal method, also from one random shake, which found nothing lower by over 0.02 eV.", "method": {"r²SCAN+rVV10": "Plane-wave PAW in the DFT code, with a cutoff of 570 eV (the middle of a smooth one), 2 × 2 k-points centred on Γ, Gaussian smearing of 0.01 eV extrapolated to zero, and a dipole correction. Spin is collinear, with a free moment. Each site and saddle is converged to 0.03 eV/Å on DFT's own forces, and each saddle's DFT curvature along its path is negative or nearly zero, unless a doubt says otherwise. Forces had an SCF tolerance of 1e-6 eV an atom, which is looser than the default. Each energy had the default, and the program's search for lower electronic states.", "rev-vdW-DF2": "Converged in the same way at its own lattice constant (+0.8%), with a cutoff of 420 eV. Its points began at r²SCAN+rVV10's, and it had no search of its own for other sites or paths.", "PBEsol": "Converged in the same way at its own lattice constant (+0.3%), with a cutoff of 420 eV. r²SCAN+rVV10's points didn't give its barriers, so it had a search of its own, from those paths.", "HSE06+D3(BJ)": "Single points on r²SCAN+rVV10's structures, at 420 eV, with the search for lower electronic states. D3 has its published weights, under which its coefficients can jump along a path, so the barriers are HSE06's without it. Only each route's highest saddle was repeated.", "search": "The learned potential PET-MAD-S v1.6.0, corrected to this case's 50 r²SCAN+rVV10 points, proposed the structures. From 8 unlike places it found 3 sites and traced 3 paths between sites. Exchange with the surface's atoms isn't covered. Every energy here is DFT's, but which sites a saddle joins, and the stability of each point in other directions, rest on that corrected potential.", "left_out": "The energies have no zero-point or thermal part, and no spin–orbit coupling. The cell is neutral, and the surface has no defects but those named."}, "known_errors": ["Against 87 measured barriers on flat faces, mostly of metals, r²SCAN+rVV10's median error is 26% (0.08 eV), more often too high than too low, which misses our mark of 20%. Between cases that share an adatom or a substrate and differ by over 0.1 eV, it has the right order in 169 of 186 pairs, with a mean error of 47% of the mean difference. The measurements have errors too, and those of different laboratories sometimes differ severalfold. Only 9 of them aren't on metals (Ge(001), Si(001), TiO2(110), graphene), and there the median error is 31% (0.09 eV), or 26% in PBEsol.", "Against 26 measured adsorption energies of metal atoms, nearly all on metals, r²SCAN+rVV10's median error is 26% (0.53 eV; always guessing the measured median gives 15%), and it binds too strongly in 21. That misses our mark of 10%.", "A harder search from other starts, begun on another potential, was made for 10 random cases of this sort. It changed 1 of 8 barriers by over 0.03 eV (+0.03 eV), and 1 more had a value in only one of the searches. Rearranged structures are only met by chance, and it met one over 0.1 eV below the usual search's lowest in none of those cases. In one its lowest site was 0.4 eV (15%) higher.", "In 5 random cases on sheets, a wider cell changed barriers by a mean of 0.01 eV (2% of their mean size) and at most 0.02 eV, and adsorption energies by a mean of 0.03 eV (1% of their mean size) and at most 0.08 eV. In 1 case the larger cell gave no barrier."], "meanings": "An adsorption energy is from the clean slab and the free atom, and is negative where the atom binds. A barrier for hopping is the highest saddle on the lowest route that was found from the adatom's lowest site to a copy of it, less that site's energy. A structure counts as rearranged, and not as a site, if an atom of the slab has left its place, or if the adatom lies over 2 Å below where it would touch the slab from above (by covalent radii).", "doubts": ["Some of these results are doubtful; see the notes after them."], "energies_eV": {"barrier for hopping, in the easiest direction": {"r²SCAN+rVV10": 0.093, "rev-vdW-DF2": 0.067, "PBEsol": 0.064, "HSE06": 0.174}, "adsorption energy": {"r²SCAN+rVV10": -1.632, "rev-vdW-DF2": -1.817, "PBEsol": -1.859, "HSE06+D3(BJ)": -1.699}}, "agreement_between_methods": ["The barrier for hopping spans 0.110 eV among these 4 methods, or 111% of their mean size.", "The adsorption energy spans 0.227 eV among these 4 methods, or 13% of their mean size.", "They agree on the sign of each energy that more than one of them gives."], "rates_per_second": {"about": "At 25, 100, 250 and 400 °C, for crossing one copy of that saddle from the site that its barrier counts from, by transition-state theory with no tunnelling or recrossing. Every method takes r²SCAN+rVV10's prefactors, which treat the adatom alone, on a held slab, as a quantum harmonic oscillator. The prefactors haven't been checked against measurements, and an error of 0.1 eV in a barrier changes a rate 49-fold at 25 °C and 5.6-fold at 400 °C.", "hopping, in the easiest direction": {"prefactor": "1.7e12, 1.7e12, 1.7e12, 1.7e12 (from vibrations of 1.4, 1.4 and 2.9 THz at the site, and 1.3 and 2.6 THz across the saddle)", "note": "The barrier is under 3 kT from 25 °C in rev-vdW-DF2 and PBEsol, and from 100 °C in r²SCAN+rVV10, and from 400 °C in HSE06. The motion is then no longer by separate hops, and the rate is only a scale.", "r²SCAN+rVV10": "4.7e10, 9.7e10, 2.2e11, 3.5e11", "rev-vdW-DF2": "1.3e11, 2.2e11, 3.9e11, 5.5e11", "PBEsol": "1.4e11, 2.4e11, 4.2e11, 5.8e11", "HSE06": "2.0e9, 7.8e9, 3.7e10, 8.7e10", "fastest_over_slowest": "72, 31, 11, 6.7"}}, "routes_in_r²SCAN+rVV10": {"barrier for hopping, in the easiest direction": "Routes of this height span the whole plane. On the corrected potential one of them has 3 moves, of 0.6, 2.3 and 0.8 Å, and advances by (3.5, 0.0) Å."}, "sites_and_saddles_in_r²SCAN+rVV10": {"lowest site": {"place": "the site above a chalcogen of the lower plane", "nearest_neighbours_A": "3 S at 2.75", "height_over_the_clean_slab's_outermost_atom_A": 1.98, "most_displaced_atom_of_the_slab": "S, by 0.09 Å", "adatom's_Bader_charge_e": 0.88, "adatom's_Hirshfeld_moment_muB": 0.0, "highest_filled_and_lowest_empty_level_at_the_sampled_k_points_from_the_vacuum_eV": {"r²SCAN+rVV10": [-4.44, -4.2], "HSE06+D3(BJ)": [-4.47, -4.22]}, "atoms_around_the_adatom_A": "Pb 0.00 0.00 0.00; S 0.00 1.98 -1.91; S -1.72 -0.99 -1.91; S 1.72 -0.99 -1.91; Pt -1.77 1.02 -3.20; Pt 0.00 -2.04 -3.20; Pt 1.77 1.02 -3.20"}, "saddle of the hop": {"energy_over_the_lowest_site_eV": 0.093, "place": "0.2 Å from the site above Pt", "nearest_neighbours_A": "2 S at 2.73, 1 S at 2.95, 1 Pt at 3.25", "height_over_the_clean_slab's_outermost_atom_A": 1.97, "most_displaced_atom_of_the_slab": "S, by 0.06 Å", "adatom's_Bader_charge_e": 0.85, "adatom's_Hirshfeld_moment_muB": 0.3, "cell's_moment_muB": 1.0, "adatom's_rough_share_of_the_motion_along_the_path": 0.94, "atoms_around_the_adatom_A": "Pb 0.00 0.00 0.00; S -1.56 1.12 -1.94; S 0.19 -1.91 -1.94; S 1.94 1.12 -1.92; Pt 0.20 0.11 -3.24; S -3.34 -1.93 -1.95"}, "other site 1": {"energy_over_the_lowest_site_eV": 0.048, "place": "0.7 Å from the site above a chalcogen of the lower plane", "nearest_neighbours_A": "2 S at 2.70, 1 S at 3.41, 1 Pt at 3.60", "height_over_the_clean_slab's_outermost_atom_A": 2.1, "most_displaced_atom_of_the_slab": "S, by 0.07 Å", "adatom's_Bader_charge_e": 0.72, "adatom's_Hirshfeld_moment_muB": 0.31, "atoms_around_the_adatom_A": "Pb 0.00 0.00 0.00; S 1.72 -0.30 -2.06; S -1.72 -0.30 -2.06; S 0.00 2.71 -2.06; Pt 0.00 -1.35 -3.34; S 0.00 -3.39 -2.08; Pt -1.76 1.72 -3.33; Pt 1.76 1.72 -3.33"}}, "in_the_other_searches": {"PBEsol": {"lowest site": {"place": "the site above a chalcogen of the lower plane", "nearest_neighbours_A": "3 S at 2.76", "size_of_the_adatom's_moment_muB": 0.0}, "saddle of the easiest hop": {"place": "0.6 Å from the site above a chalcogen of the lower plane", "nearest_neighbours_A": "2 S at 2.67, 1 S at 3.25, 1 Pt at 3.53", "size_of_the_adatom's_moment_muB": 0.0}}}, "clean_surface": {"band_edges_on_a_Γ_centred_3x3_mesh_from_the_vacuum_eV": {"r²SCAN+rVV10": [-6.68, -4.6], "HSE06+D3(BJ)": [-7.04, -4.33]}, "the_same_at_the_k_points_of_the_adatom's_runs,_which_can_miss_the_edges": {"r²SCAN+rVV10": [-6.68, -4.6], "HSE06+D3(BJ)": [-7.08, -4.33]}}, "free_atom": {"moment_muB": {"r²SCAN+rVV10": 2.0, "rev-vdW-DF2": 2.0, "PBEsol": 2.0, "HSE06+D3(BJ)": 2.0}, "has_fractional_occupations_in": ["rev-vdW-DF2", "PBEsol"]}, "notes_on_the_results": {"doubts": ["For the other site 1, the program warned in r²SCAN+rVV10 of cancelled moments.", "In r²SCAN+rVV10 the saddle of the hop has partly filled or nearly touching levels, so the energy and moment there may depend on the cell and the k-mesh, and no polaron was sought.", "For the saddle of the hop, the program warned in HSE06+D3(BJ) of excitonic instability.", "In HSE06+D3(BJ) the saddle of the hop has partly filled or nearly touching levels, so the energy and moment there may depend on the cell and the k-mesh, and no polaron was sought.", "In HSE06+D3(BJ) the spin differs between a site and its saddle. The barrier assumes that it changes freely, and a crossing of the two states elsewhere on the path could lie higher."]}, "run_times": ["r²SCAN+rVV10 scan of a sheet's lattice constant in the DFT code (3 atoms): 19 s on 8 vCPUs (AMD EPYC).", "r²SCAN+rVV10 relaxation of a clean slab (48 atoms): 124 s on 16 vCPUs (AMD EPYC).", "search for sites and paths on the learned potential PET-MAD-S v1.6.0 (49 atoms): 29 s on 8 vCPUs (Intel Xeon).", "r²SCAN+rVV10 single points that steer the search in the DFT code, 5 runs (49 atoms): 12 to 25 s each on one H100.", "search for sites and paths on the learned potential PET-MAD-S v1.6.0, corrected to the DFT points so far, 9 runs (49 atoms): 80 to 401 s each on 8 vCPUs (AMD EPYC, Intel Xeon).", "r²SCAN+rVV10 points that settle a minimum, and its search for lower states, in the DFT code, 3 runs (49 atoms): 61 to 125 s each on one H100.", "r²SCAN+rVV10 points that settle a saddle, and its search for lower states, in the DFT code, 3 runs (49 atoms): 76 to 118 s each on one H100.", "r²SCAN+rVV10 single point of a clean slab, with the search for lower states, in the DFT code (48 atoms): 245 s on 16 vCPUs (AMD EPYC 9755).", "r²SCAN+rVV10 states of a free atom in the DFT code (1 atoms): 298 s on 8 vCPUs (AMD EPYC).", "r²SCAN+rVV10 single point of a clean slab, for its band edges, in the DFT code (48 atoms): 8 s on one H100.", "r²SCAN+rVV10 single points for the adatom's vibrations in the DFT code, 2 runs (49 atoms): 21 to 25 s each on one H100.", "rev-vdW-DF2 scan of a sheet's lattice constant in the DFT code (3 atoms): 51 s on 8 vCPUs (Intel Xeon).", "rev-vdW-DF2 relaxation of a clean slab, 2 runs (48 atoms): 15 to 245 s each on 16 vCPUs (Intel Xeon).", "rev-vdW-DF2 single point of a clean slab, with the search for lower states, in the DFT code (48 atoms): 75 s on 16 vCPUs (AMD EPYC 9755).", "rev-vdW-DF2 states of a free atom in the DFT code (1 atoms): 44 s on 8 vCPUs (AMD EPYC).", "rev-vdW-DF2 points that settle a minimum, and its search for lower states, in the DFT code, 3 runs (49 atoms): 24 to 57 s each on one H100.", "rev-vdW-DF2 points that settle a saddle, and its search for lower states, in the DFT code, 2 runs (49 atoms): 56 to 101 s each on one H100.", "PBEsol scan of a sheet's lattice constant in the DFT code (3 atoms): 34 s on 8 vCPUs (Intel Xeon).", "PBEsol relaxation of a clean slab, 2 runs (48 atoms): 13 to 53 s each on 16 vCPUs (AMD EPYC, Intel Xeon).", "PBEsol single point of a clean slab, with the search for lower states, in the DFT code (48 atoms): 61 s on 16 vCPUs (AMD EPYC 9755).", "PBEsol states of a free atom in the DFT code (1 atoms): 67 s on 8 vCPUs (AMD EPYC).", "PBEsol points that settle a minimum, and its search for lower states, in the DFT code, 5 runs (49 atoms): 22 to 77 s each on one H100.", "PBEsol points that settle a saddle, and its search for lower states, in the DFT code, 3 runs (49 atoms): 49 to 97 s each on one H100.", "PBEsol single points that steer the search in the DFT code, 2 runs (49 atoms): 10 to 23 s each on one H100.", "HSE06+D3(BJ) single point of a clean slab, with the search for lower states, in the DFT code (48 atoms): 33 s on one H100.", "HSE06+D3(BJ) states of a free atom in the DFT code (1 atoms): 391 s on 8 vCPUs (Intel Xeon).", "HSE06+D3(BJ) single point of a clean slab, for its band edges, in the DFT code (48 atoms): 9 s on one H100.", "HSE06+D3(BJ) single points, with the search for lower states, in the DFT code (49 atoms): 131 s on one H100."]}